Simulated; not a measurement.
{"subject": "A step of wet etching: the Si–Si bond of SiH₂(OH)–SiH₂F, attacked in water by water, with 3 further water molecules", "context": "The cluster is a free molecule that stands for one site of silicon, with no lattice to hold it. The etchant is met in rinses and every aqueous bath. Clusters and etchants are crossed systematically, so this needn't be a workable etch, and one step's rate isn't a film's etch rate.", "cluster_smiles": "O[SiH2:1][SiH2:2]F", "etchant_smiles": "[OH2:3]", "numbered_atoms": "1 is the centre, 2 leaves it, and 3 or an atom like it attacks. Protons on N, O, S and halogens are free to move, so the names are of the starting forms.", "total_charge": 0, "method": {"search": "A learned potential (OrbMol-v2), with a correction for the solvent that we fitted to DFT, searched at random for the complexes, intermediates and saddles, with protons passing directly or by way of the other molecules. It kept only paths on which the named etchant breaks the named bond, though a water may bind the centre too, and which leave the cluster's other bonds whole. So an attack by another of the molecules, on another bond or on a capping group may be faster. Most of that search ran on a quicker network that we taught to copy the potential, which then refined the lowest. All structures are closed shells, so no path by way of radicals, or of the solid's own electrons and holes, was searched.", "structures_and_vibrations": "B3LYP-D4 in PySCF, in a C-PCM continuum of water with SMD's radii (but at least 2 Å for metals), then converged the lowest candidates, followed each saddle downhill to both its ends by relaxations in short steps, and gave the vibrations, by differences of its forces. Its basis is def2-SVP on H to F, and def2-TZVP on heavier atoms without the main groups' f functions, with diffuse functions on N, chalcogens and halogens. Every structure, vibration and energy here is from DFT or beyond. ", "energies": "Final energies are single points by PySCF, in the def2-TZVPD basis with density fitting, in SMD's continuum of water at 25 °C, with SMD18's radii for Br and I and at least 2 Å for each metal. Elements past Kr have def2's scalar-relativistic core potentials, and there is no other relativity, no spin–orbit coupling and no counterpoise correction. The second continuum is C-PCM, with 1.2 times the van der Waals radii (1.32 Å for H, and at least 2.4 Å for metals) and no surface tensions. The values in a vacuum are on the same structures. There most ions with two or more negative charges don't bind their last electrons, which only the basis holds in. CCSD(T) is a composite estimate of its basis limit in a vacuum, with ωB97M-V's solvation energy added: Hartree–Fock in quadruple zeta, MP2's correlation extrapolated from triple and quadruple zeta (both by PySCF), and Psi4's DLPNO-CCSD(T) less its local MP2 in triple zeta, with its normal cut-offs, but for a tight one on pairs and looser ones on triples. The bases are jun-cc-pV(n+d)Z for H, B to F and Al to Cl, cc-pwCVnZ for the d block, and aug-cc-pwCVnZ less its highest diffuse shell for the heavier p block, with core potentials from Cu on. The d block's outer cores and the heavier p block's d shells are correlated, and other cores are frozen. On 14 small reactions of ours, the local approximation was 0.014 eV (0.6% of their mean size) from canonical CCSD(T) on average, and at most 0.04 eV (3%), and bound every complex a little too weakly.", "charges_and_bond_orders": "Charges, Wiberg's bond orders (both in intrinsic atomic orbitals) and frontier levels are ωB97M-V's in SMD. Atoms are numbered by their lines in that point's own structure, and angles are in degrees.", "free_energies": "A free energy adds to each method's energy the zero-point and thermal terms of a rigid rotor and harmonic oscillator, with Grimme's free-rotor entropy for soft modes, at 1 mol/L. Each state is the lowest arrangement that was found for it, with no symmetry number or entropy of conformers, so values are for one bond. Changes of conformer and of hydrogen bonds, the moves of protons away from an intermediate's centre or within the reactants' and products' complexes, and a metal's uptake of water are all taken to be fast.", "barriers_and_rates": "The barrier is the largest rise in free energy along the path, from the separate reactants, their complex, or any intermediate that is reached before that rise's top. B3LYP-D4, with estimated thermal terms, judges which minima off the path are so reached. But where such a minimum seemed deep enough to raise the barrier, and its way in lay within about 30 kJ/mol of that top, ωB97M-V at 25 °C settles it for all methods. Every method's barrier is along the path that is lowest by ωB97M-V, which needn't be its own lowest. Rates are Eyring's, with no tunnelling or recrossing. The continuum is that of pure water at 25 °C at every temperature, which is a rough stand-in for a hot or concentrated bath, and its own entropy is counted in the energy. Bringing molecules together costs a gas's entropy here, so a barrier from the separate reactants probably grows too fast with temperature, by roughly 15 kJ/mol in 100 K, and these rates give no reliable activation energy."}, "known_errors": "These calculations missed their check against measurements, in every method. On 31 measured rates of molecules in water, ωB97M-V's barriers are 13 kJ/mol (17%) off on average, which is over a hundredfold in rate. It orders 49 of 53 clearly different pairs of molecules' rates rightly, but its differences are about as far off as the measured ones are large. Against 19 etch rates of Si, Ge and their compounds, each taken as one site's barrier, it's 27 kJ/mol (30%) off, and orders only 16 of 21 clear pairs rightly, so it doesn't predict selectivities. Its 22 activation energies are 30 kJ/mol (51%) too low on average. No molecule tested an oxidation, fluoride's attack on Si, or any bond of Si or Ge but Si–O, and nothing tested HfO₂, ZrO₂, a low-k film or any III–V compound but AlN. For Si–Si and Si–H bonds, ωB97M-V's barriers are 4 kJ/mol (5%) off on average against five etch rates of silicon, in baths with no oxidant. In our own tests, three new searches in place of the one, with an earlier and less thorough way of following them up, moved 102 barriers by 4 kJ/mol (6%) on average, 13 of them by over 10, and by at most 26. Converging and vibrating the structures again in a triple-zeta basis on every atom moved 21 smaller cases' barriers by 1.2 kJ/mol (1.4%) on average, and by at most 4. The forces leave out the grid's response. Adding it, on a finer grid, moved 34 structures' free energies by 0.3 kJ/mol on average (0.4% of a typical barrier), and by at most 3.", "separate_reactants": {"about": "The zero of every level is the cluster alone at 1 mol/L, and the etchant together with its waters at 13.8 mol/L, which is pure water's 55.3 shared among such clusters, each in the continuum.", "cluster": {"centre": "Si2", "centre's_charge": 0.85, "centre's_neighbours": [{"atoms": "Si2–Si3", "group": "SiH₂(F), which leaves", "length_ang": 2.351, "bond_order": 0.95, "charge": 0.91}, {"atoms": "Si2–O1", "group": "OH", "length_ang": 1.664, "bond_order": 0.76, "charge": -0.91, "hydrogen_bonds_accepted": 0, "angle_from_the_leaving_atom": 106}, {"atoms": "Si2–H6", "group": "H", "length_ang": 1.488, "bond_order": 0.9, "charge": -0.17, "angle_from_the_leaving_atom": 109}, {"atoms": "Si2–H7", "group": "H", "length_ang": 1.487, "bond_order": 0.91, "charge": -0.17, "angle_from_the_leaving_atom": 111}], "highest_filled_eV": -10.181, "lowest_empty_eV": 0.688}, "etchant_with_its_waters": {"molecules": "4 H₂O", "highest_filled_eV": -11.552}}, "mechanism": "associative: the centre takes a new group, and the bond breaks afterwards", "lowest_path_found": [{"point": "the reactants' complex", "molecules": "Si₂H₅OF + 4 H₂O", "free_energy_at_25_C_kJ_per_mol": {"ωB97M-V": 13.0, "PBE0-D3(BJ)": 13.0, "r²SCAN-D4": 11.4, "LC-ωPBE-D3(BJ)": 15.0, "CCSD(T)": 18.1, "ωB97M-V in C-PCM": 11.8}, "energy_without_thermal_terms_by_ωB97M-V_kJ_per_mol": -38.8, "centre": "Si2", "centre's_charge": 0.83, "centre's_neighbours": [{"atoms": "Si2–Si3", "group": "SiH₂(F), which leaves", "length_ang": 2.354, "bond_order": 0.93, "charge": 0.85}, {"atoms": "Si2–O1", "group": "OH", "length_ang": 1.669, "bond_order": 0.74, "charge": -0.9, "hydrogen_bonds_accepted": 1, "angle_from_the_leaving_atom": 111}, {"atoms": "Si2–H10", "group": "H", "length_ang": 1.488, "bond_order": 0.91, "charge": -0.17, "angle_from_the_leaving_atom": 111}, {"atoms": "Si2–H11", "group": "H", "length_ang": 1.485, "bond_order": 0.92, "charge": -0.16, "angle_from_the_leaving_atom": 111}]}, {"point": "saddle 1", "what": "Between the two ends of its descents, Si2–O5 forms, H19 moves from O5 to O7 and H21 moves from O7 to O8.", "unstable_mode_per_cm": "600i", "that_mode_mostly_changes": ["O8–H21", "O7–H21"], "free_energy_at_25_C_kJ_per_mol": {"ωB97M-V": 76.4, "PBE0-D3(BJ)": 65.3, "r²SCAN-D4": 58.4, "LC-ωPBE-D3(BJ)": 75.3, "CCSD(T)": 90.0, "ωB97M-V in C-PCM": 84.1}, "energy_without_thermal_terms_by_ωB97M-V_kJ_per_mol": 29.9, "centre": "Si2", "centre's_charge": 0.93, "centre's_neighbours": [{"atoms": "Si2–Si3", "group": "SiH₂(F), which leaves", "length_ang": 2.319, "bond_order": 0.92, "charge": 0.76}, {"atoms": "Si2–O1", "group": "OH", "length_ang": 1.721, "bond_order": 0.64, "charge": -0.88, "hydrogen_bonds_accepted": 1, "angle_from_the_leaving_atom": 120}, {"atoms": "Si2–O5", "group": "OH", "length_ang": 1.819, "bond_order": 0.44, "charge": -0.89, "hydrogen_bonds_accepted": 1, "angle_from_the_leaving_atom": 101}, {"atoms": "Si2–H10", "group": "H", "length_ang": 1.597, "bond_order": 0.7, "charge": -0.29, "angle_from_the_leaving_atom": 77}, {"atoms": "Si2–H11", "group": "H", "length_ang": 1.496, "bond_order": 0.86, "charge": -0.21, "angle_from_the_leaving_atom": 117}], "other_changing_bonds": [{"atoms": "O5–H19", "length_ang": 1.471, "bond_order": 0.23}, {"atoms": "O7–H19", "length_ang": 1.051, "bond_order": 0.61}, {"atoms": "O7–H21", "length_ang": 1.179, "bond_order": 0.45}, {"atoms": "O8–H21", "length_ang": 1.243, "bond_order": 0.39}]}, {"point": "intermediate 1", "what": "an adduct", "molecules": "Si₂H₆O₂F⁻ + H₃O⁺ + 2 H₂O", "free_energy_at_25_C_kJ_per_mol": {"ωB97M-V": 70.7, "PBE0-D3(BJ)": 60.1, "r²SCAN-D4": 52.5, "LC-ωPBE-D3(BJ)": 71.3, "CCSD(T)": 85.7, "ωB97M-V in C-PCM": 76.2}, "energy_without_thermal_terms_by_ωB97M-V_kJ_per_mol": 25.0, "centre": "Si2", "centre's_charge": 0.97, "centre's_neighbours": [{"atoms": "Si2–Si3", "group": "SiH₂(F), which leaves", "length_ang": 2.297, "bond_order": 0.94, "charge": 0.72}, {"atoms": "Si2–O1", "group": "OH", "length_ang": 1.717, "bond_order": 0.63, "charge": -0.88, "hydrogen_bonds_accepted": 1, "angle_from_the_leaving_atom": 123}, {"atoms": "Si2–O8", "group": "OH", "length_ang": 1.775, "bond_order": 0.5, "charge": -0.9, "hydrogen_bonds_accepted": 1, "angle_from_the_leaving_atom": 101}, {"atoms": "Si2–H10", "group": "H", "length_ang": 1.634, "bond_order": 0.62, "charge": -0.3, "angle_from_the_leaving_atom": 70}, {"atoms": "Si2–H11", "group": "H", "length_ang": 1.493, "bond_order": 0.85, "charge": -0.22, "angle_from_the_leaving_atom": 117}], "imaginary_modes_counted_as_real_per_cm": ["45i"]}, {"point": "saddle 2", "what": "Between the two ends of its descents, Si2–Si3 breaks, H9 moves from O1 to Si3 and H14 moves from O5 to O1.", "unstable_mode_per_cm": "111i", "that_mode_mostly_changes": ["Si2–Si3"], "free_energy_at_25_C_kJ_per_mol": {"ωB97M-V": 99.5, "PBE0-D3(BJ)": 100.6, "r²SCAN-D4": 98.3, "LC-ωPBE-D3(BJ)": 116.5, "CCSD(T)": 117.3, "ωB97M-V in C-PCM": 108.4}, "energy_without_thermal_terms_by_ωB97M-V_kJ_per_mol": 45.3, "centre": "Si2", "centre's_charge": 1.26, "centre's_neighbours": [{"atoms": "Si2–Si3", "group": "SiH₂(F), which leaves", "length_ang": 3.07, "bond_order": 0.31, "charge": 0.3}, {"atoms": "Si2–O1", "group": "OH", "length_ang": 1.69, "bond_order": 0.66, "charge": -0.87, "hydrogen_bonds_accepted": 1, "angle_from_the_leaving_atom": 83}, {"atoms": "Si2–O8", "group": "OH", "length_ang": 1.694, "bond_order": 0.66, "charge": -0.89, "hydrogen_bonds_accepted": 1, "angle_from_the_leaving_atom": 167}, {"atoms": "Si2–H10", "group": "H", "length_ang": 1.474, "bond_order": 0.86, "charge": -0.19, "angle_from_the_leaving_atom": 69}, {"atoms": "Si2–H11", "group": "H", "length_ang": 1.473, "bond_order": 0.88, "charge": -0.18, "angle_from_the_leaving_atom": 84}]}, {"point": "the products' complex", "molecules": "SiH₄O₂ + SiH₃F + 3 H₂O", "free_energy_at_25_C_kJ_per_mol": {"ωB97M-V": -106.1, "PBE0-D3(BJ)": -85.9, "r²SCAN-D4": -99.9, "LC-ωPBE-D3(BJ)": -93.1, "CCSD(T)": -99.0, "ωB97M-V in C-PCM": -107.9}, "energy_without_thermal_terms_by_ωB97M-V_kJ_per_mol": -146.5, "centre": "Si2", "centre's_charge": 1.36, "centre's_neighbours": [{"atoms": "Si2–Si3", "group": "SiH₃(F), which leaves", "length_ang": 3.669, "bond_order": 0, "charge": 1.07}, {"atoms": "Si2–O1", "group": "OH", "length_ang": 1.65, "bond_order": 0.76, "charge": -0.91, "hydrogen_bonds_accepted": 1}, {"atoms": "Si2–O8", "group": "OH", "length_ang": 1.652, "bond_order": 0.75, "charge": -0.9, "hydrogen_bonds_accepted": 0}, {"atoms": "Si2–H10", "group": "H", "length_ang": 1.477, "bond_order": 0.89, "charge": -0.19}, {"atoms": "Si2–H11", "group": "H", "length_ang": 1.478, "bond_order": 0.89, "charge": -0.19}]}], "barrier": {"at_25_C_kJ_per_mol": {"ωB97M-V": 99.5, "PBE0-D3(BJ)": 100.6, "r²SCAN-D4": 98.3, "LC-ωPBE-D3(BJ)": 116.5, "CCSD(T)": 117.3, "ωB97M-V in C-PCM": 108.4}, "range_over_the_methods_kJ_per_mol": 19.0, "that_range_as_percent_of_ωB97M-V's_barrier": 19, "by_ωB97M-V_it_runs": "from the separate reactants to saddle 2", "its_parts_by_ωB97M-V_kJ_per_mol": {"energy_in_a_vacuum": 70.3, "the_continuum": -25.0, "zero_point_energy": 8.0, "thermal_enthalpy": -4.0, "minus_T_times_entropy": 50.2}, "the_same_rise_by_the_structures'_B3LYP-D4_kJ_per_mol": 104.1}, "rates": [{"celsius": 25, "barrier_by_ωB97M-V_kJ_per_mol": 99.5, "log10_of_the_rate_per_second_in_pure_water": {"ωB97M-V": -4.6, "PBE0-D3(BJ)": -4.8, "r²SCAN-D4": -4.4, "LC-ωPBE-D3(BJ)": -7.6, "CCSD(T)": -7.8, "ωB97M-V in C-PCM": -6.2}}, {"celsius": 80, "barrier_by_ωB97M-V_kJ_per_mol": 109.2, "log10_of_the_rate_per_second_in_pure_water": {"ωB97M-V": -3.3, "PBE0-D3(BJ)": -3.4, "r²SCAN-D4": -3.1, "LC-ωPBE-D3(BJ)": -5.8, "CCSD(T)": -5.9, "ωB97M-V in C-PCM": -4.6}}, {"celsius": 160, "barrier_by_ωB97M-V_kJ_per_mol": 123.5, "log10_of_the_rate_per_second_in_pure_water": {"ωB97M-V": -1.9, "PBE0-D3(BJ)": -2.1, "r²SCAN-D4": -1.8, "LC-ωPBE-D3(BJ)": -4.0, "CCSD(T)": -4.1, "ωB97M-V in C-PCM": -3.0}}], "net_reaction": {"about": "That bond's reaction with the neutral reagent, between separate molecules in the continuum with no explicit water, each at 1 mol/L but for water, which is pure. Against eight measured equilibria, ωB97M-V's net reactions are 28 kJ/mol (109%) too favourable for the four in which HF replaces a borate's OH, and 6 (47%) off on average for the rest.", "smiles": "O + O[SiH2][SiH2]F >> F[SiH3] + O[SiH2]O", "free_energy_at_25_C_kJ_per_mol": {"ωB97M-V": -127.8, "PBE0-D3(BJ)": -107.3, "r²SCAN-D4": -121.3, "LC-ωPBE-D3(BJ)": -113.4, "CCSD(T)": -123.9, "ωB97M-V in C-PCM": -131.6}, "energy_without_thermal_terms_by_ωB97M-V_kJ_per_mol": -114.4}, "other_saddles_or_held_points": {"about": "These are the structures' own B3LYP-D4 energies, with no thermal terms, above the reactants' complex. None is on the paths above.", "list": [{"between": ["the products' complex", "an intermediate with the bond broken and a new group on the centre"], "is_a_saddle": true, "energy_kJ_per_mol": 69.5, "changing_bonds_ang": ["O–H 1.17", "Si–H 1.90", "O–H 1.47", "O–H 1.05"]}, {"between": ["intermediate 1", "an adduct"], "is_a_saddle": true, "energy_kJ_per_mol": 78.0, "changing_bonds_ang": ["O–H 1.18", "O–H 1.23"]}, {"between": ["the reactants' complex", "an intermediate with the bond broken and a new group on the centre"], "is_a_saddle": true, "energy_kJ_per_mol": 102.1, "changing_bonds_ang": ["Si–Si 3.04", "O–H 1.06", "O–H 1.45"]}, {"between": ["an intermediate with the bond broken and a new group on the centre", "an adduct"], "is_a_saddle": true, "energy_kJ_per_mol": 111.1, "changing_bonds_ang": ["Si–Si 3.13", "O–H 1.04", "O–H 1.48"]}]}, "starts_in_the_search": 8411, "series": ["SiH₂(OH) bound to a substituted Si, in which what changes is the group that leaves", "SiH₂(OH)–SiH₂F with each etchant"], "structures_ang": {"the separate cluster": ["O 1.495 1.195 0.272", "Si 0.272 0.236 0.867", "Si -0.855 -0.619 -1.010", "F 0.168 -1.579 -1.859", "H 2.091 1.636 0.898", "H -0.682 1.024 1.694", "H 0.817 -0.864 1.706", "H -2.007 -1.469 -0.621", "H -1.299 0.441 -1.947"], "the reactants' complex": ["O -0.977 -0.645 1.116", "Si -0.509 0.708 1.973", "Si 0.646 2.220 0.587", "F -0.376 3.532 0.447", "O -2.343 -0.064 -1.243", "O 2.307 0.301 0.650", "O -0.232 -1.071 -2.686", "O 0.937 -1.834 -0.377", "H -0.273 -1.164 0.644", "H 0.330 0.327 3.141", "H -1.777 1.296 2.476", "H 0.790 1.800 -0.823", "H 1.861 2.845 1.154", "H -3.181 -0.546 -1.307", "H -1.981 -0.292 -0.356", "H 2.684 0.059 1.509", "H 1.953 -0.538 0.272", "H -1.060 -0.724 -2.267", "H -0.524 -1.774 -3.285", "H 1.155 -2.777 -0.337", "H 0.571 -1.659 -1.285"], "saddle 1": ["O -1.408 1.296 -0.105", "Si 0.025 1.758 0.728", "Si 1.280 0.171 1.860", "F 2.660 -0.484 1.212", "O 0.846 1.767 -0.895", "O -0.963 -2.979 0.221", "O 0.899 -0.321 -2.297", "O -1.291 -0.972 -1.524", "H -2.156 1.220 0.506", "H -0.742 1.631 2.123", "H 0.358 3.196 0.972", "H 1.709 0.726 3.176", "H 0.429 -1.021 2.157", "H 1.730 2.157 -0.831", "H 0.894 -0.093 -3.241", "H -1.454 -0.149 -0.979", "H -0.606 -2.618 1.049", "H -1.788 -3.421 0.480", "H 0.946 0.577 -1.754", "H -1.202 -1.722 -0.871", "H -0.166 -0.719 -1.988"], "intermediate 1": ["O -0.151 2.122 0.200", "Si 0.766 1.152 1.280", "Si 2.299 -0.404 0.570", "F 2.046 -2.064 0.576", "O -1.379 -1.456 -1.838", "O -1.785 1.040 -1.631", "O -0.845 -2.174 0.433", "O -0.645 0.125 1.607", "H 0.367 2.834 -0.204", "H 2.135 1.895 0.788", "H 0.917 1.682 2.668", "H 3.535 -0.229 1.382", "H 2.642 -0.129 -0.853", "H -2.208 -1.873 -2.129", "H -1.547 -0.431 -1.778", "H -1.610 1.512 -2.460", "H -1.175 1.449 -0.955", "H 0.067 -2.516 0.459", "H -1.135 -1.822 -0.813", "H -0.807 -1.291 0.937", "H -1.487 0.582 1.761"], "saddle 2": ["O 0.020 1.632 0.166", "Si -1.440 0.926 -0.308", "Si 0.070 0.458 -2.940", "F 1.026 -0.928 -2.497", "O 1.392 -0.042 1.665", "O -0.701 -0.725 2.968", "O 1.945 -1.787 -0.100", "O -2.185 0.813 1.209", "H 0.559 1.836 -0.621", "H -1.410 -0.507 -0.648", "H -2.299 1.801 -1.125", "H 0.942 0.931 -4.099", "H -0.968 -0.272 -3.788", "H 0.958 0.694 1.125", "H 1.648 -0.769 0.972", "H 0.625 -0.409 2.250", "H -0.948 -1.661 2.892", "H 1.625 -1.464 -0.974", "H 2.897 -1.934 -0.209", "H -1.348 -0.234 2.403", "H -2.408 1.642 1.660"], "the products' complex": ["O 0.221 -1.520 0.822", "Si 0.585 -0.233 1.790", "Si -1.620 1.886 -0.235", "F -3.024 2.340 -0.986", "O 1.609 -1.368 -1.614", "O -2.329 -1.796 0.053", "O 2.262 1.245 -1.091", "O 0.558 1.191 0.955", "H -0.725 -1.645 0.531", "H -0.412 -0.086 2.871", "H 1.946 -0.500 2.301", "H -1.071 0.867 -1.146", "H -2.091 1.374 1.064", "H 2.332 -2.014 -1.629", "H 1.131 -1.540 -0.771", "H -2.440 -1.553 -0.880", "H -2.662 -2.706 0.112", "H 2.142 0.300 -1.363", "H 3.196 1.324 -0.842", "H -0.850 3.141 -0.172", "H 1.239 1.291 0.228"]}, "run_times": ["search by a learned potential (OrbMol-v2) plus a model of solvation, 2 runs (12 to 21 atoms): 287 to 972 s each on 16 vCPUs (AMD EPYC).", "convergence of saddles, with the descents to their ends, by B3LYP-D4 in C-PCM water, in PySCF, 8 runs (21 atoms): 238 to 713 s each on 8 vCPUs (AMD EPYC, Intel Xeon).", "relaxation of the lowest candidates by B3LYP-D4 in C-PCM water, in PySCF, 4 runs (21 atoms): 28 to 289 s each on 8 vCPUs (AMD EPYC).", "vibrations by B3LYP-D4 in C-PCM water, in PySCF, 5 runs (21 atoms): 317 to 441 s each on 16 vCPUs (AMD EPYC, Intel Xeon).", "def2-TZVPD single points in PySCF, in four functionals in SMD water, and in ωB97M-V also in C-PCM and a vacuum, 13 runs (3 to 21 atoms): 18 to 360 s each on 4 vCPUs (AMD EPYC, Intel Xeon).", "search by a learned potential (OrbMol-v2) plus a model of solvation, 4 runs (3 to 9 atoms): 10 to 135 s each on 4 vCPUs (AMD EPYC).", "relaxation of the lowest candidates by B3LYP-D4 in C-PCM water, in PySCF, 5 runs (3 to 12 atoms): 16 to 133 s each on 4 vCPUs (AMD EPYC).", "vibrations by B3LYP-D4 in C-PCM water, in PySCF, 5 runs (3 to 12 atoms): 7 to 235 s each on 4 vCPUs (AMD EPYC, Intel Xeon)."]}